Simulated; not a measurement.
{"formula": "C24H24O18Yb2", "space_group": "P-1", "property": "relaxed structure and formation energy", "method": {"name": "r²SCAN+rVV10", "program": "dft", "known_error": "On molecular and organic crystals with hydrogen in our tests, none with a Hubbard U, it put 14 formation energies 0.1 eV per atom below their measured enthalpies, and made volumes 5% too small, on average. Its competing phases and elements may have used any of our builds. Put on one zero, their energies agreed within 0.13 meV per atom in nine of ten, but about one magnetic run in fifty ended in another state."}, "notes": ["DFT took every step of the relaxation. No distortion of lower symmetry was looked for, except any that an order of spins or orbitals brings, so the crystal may be unstable against one.", "The values with spin–orbit coupling rest on a further run, with no atom moved and the spins started along c. All the others leave it out.", "The hull is built from a list of measured and predicted phases of these elements, in the same method. Most of those were relaxed by a learned potential and then loosely by DFT, which in a few left the potential's cell as it was.", "The formula unit of a net moment is YbH₁₂C₁₂O₉.", "The formation energy leaves out zero-point energy, which matters with so much hydrogen.", "An organic compound can lie far above the hull and still keep, since its bonds change only over high barriers.", "The groups are judged by their atoms' distances, and leave out bonds to metals.", "A label such as H1 counts that element's sites, in the structure's order.", "The formation energy is relative to fcc Yb, H₂ molecules, graphite and O₂ molecules.", "Our list of phases has no other structure of this formula, so none was compared.", "r²SCAN binds trivalent Yb too weakly, by about 0.6 eV for each Yb atom beyond its usual error, and divalent YbCl₂ by 0.4, in our tests against measurement. It also puts Yb's filled 4f levels too high, which narrows the gap of a compound of divalent Yb or closes it.", "Beside the open 4f shell of trivalent Ce, Eu or Yb, the gap in r²SCAN+rVV10 usually opens at the 4f levels, and was 4 to 8 times too narrow in our tests on five oxides.", "r²SCAN+rVV10 can choose the wrong magnetic order, or give one to a crystal that really has none."], "caution": "Some of these results are doubtful; see the notes after them.", "structure": {"cell": {"a": 7.87, "b": 9.044, "c": 10.423, "alpha": 71.35, "beta": 72.39, "gamma": 75.39}, "sites": [["Yb", "2i", 0.2342, 0.1994, 0.4959], ["H", "2i", 0.0243, 0.4545, 0.6262], ["H", "2i", 0.1166, 0.7446, 0.8479], ["H", "2i", 0.0579, 1.0055, 0.1715], ["H", "2i", 0.1007, 0.8864, 0.6146], ["H", "2i", 0.2041, 0.6089, 0.0724], ["H", "2i", 0.1568, 0.1133, 0.9129], ["H", "2i", 0.2042, 0.5129, 0.5275], ["H", "2i", 0.3127, 0.8461, 0.5877], ["H", "2i", 0.3881, 0.2622, 0.0983], ["H", "2i", 0.4632, 0.6652, 0.4928], ["H", "2i", 0.4644, 0.4399, 0.3781], ["H", "2i", 0.5262, 0.6414, 0.1602], ["C", "2i", 0.0654, 0.638, 0.9149], ["C", "2i", 0.0494, 0.4243, 0.1254], ["C", "2i", 0.1144, 0.5626, 0.04], ["C", "2i", 0.1064, 0.3438, 0.2578], ["C", "2i", 0.1806, 0.9497, 0.1113], ["C", "2i", 0.2183, 0.7481, 0.3338], ["C", "2i", 0.2343, 1.0084, 0.9679], ["C", "2i", 0.2846, 0.8167, 0.181], ["C", "2i", 0.389, 0.9303, 0.8919], ["C", "2i", 0.4438, 0.743, 0.1058], ["C", "2i", 0.4388, 0.9863, 0.7362], ["C", "2i", 0.4929, 0.7975, 0.9617], ["O", "2i", 0.0555, 0.794, 0.3896], ["O", "2i", 0.0798, 0.2047, 0.3246], ["O", "2i", 0.1513, 0.4181, 0.5879], ["O", "2i", 0.1854, 0.4161, 0.3034], ["O", "2i", 0.2113, 0.9333, 0.5806], ["O", "2i", 0.3248, 0.6436, 0.3997], ["O", "2i", 0.3562, 0.1186, 0.6798], ["O", "2i", 0.444, 0.1026, 0.3309], ["O", "2i", 0.4933, 0.3299, 0.4298]], "relaxed_in": "r²SCAN+rVV10", "before_relaxation": {"source": "a measured one from the Crystallography Open Database", "space_group": "P-1", "cell": {"a": 7.841, "b": 9.555, "c": 10.656, "alpha": 68.83, "beta": 71.02, "gamma": 75.21}, "sites": [["Yb", "2i", 0.2337, 0.2055, 0.4934], ["H", "2i", 0.049, 0.435, 0.623], ["H", "2i", 0.0754, 0.738, 0.8678], ["H", "2i", 0.1001, 0.9961, 0.1556], ["H", "2i", 0.107, 0.911, 0.592], ["H", "2i", 0.1514, 0.6171, 0.0766], ["H", "2i", 0.1883, 0.0906, 0.9161], ["H", "2i", 0.197, 0.486, 0.543], ["H", "2i", 0.279, 0.883, 0.586], ["H", "2i", 0.4209, 0.269, 0.0917], ["H", "2i", 0.462, 0.668, 0.513], ["H", "2i", 0.47, 0.4222, 0.385], ["H", "2i", 0.4999, 0.646, 0.1481], ["C", "2i", 0.0442, 0.6424, 0.9211], ["C", "2i", 0.0494, 0.4267, 0.1249], ["C", "2i", 0.0909, 0.5693, 0.0456], ["C", "2i", 0.1031, 0.3462, 0.2578], ["C", "2i", 0.1983, 0.9426, 0.1058], ["C", "2i", 0.2206, 0.7452, 0.3318], ["C", "2i", 0.2494, 0.9988, 0.9619], ["C", "2i", 0.2887, 0.81, 0.1767], ["C", "2i", 0.3906, 0.9187, 0.8867], ["C", "2i", 0.4335, 0.734, 0.1018], ["C", "2i", 0.4399, 0.9717, 0.7298], ["C", "2i", 0.4827, 0.7862, 0.9577], ["O", "2i", 0.0578, 0.7924, 0.3863], ["O", "2i", 0.0835, 0.2102, 0.3228], ["O", "2i", 0.1562, 0.407, 0.589], ["O", "2i", 0.1751, 0.4169, 0.3043], ["O", "2i", 0.1974, 0.9518, 0.5651], ["O", "2i", 0.3255, 0.6454, 0.3976], ["O", "2i", 0.3632, 0.1012, 0.671], ["O", "2i", 0.4525, 0.1148, 0.334], ["O", "2i", 0.4975, 0.3324, 0.4253]]}}, "values": {"formation_energy_eV_per_atom": -0.812, "energy_above_hull_meV_per_atom": 126, "cohesive_energy_eV_per_atom": 5.18, "band_gap_eV": 0.7, "gap_is_direct": true, "least_direct_gap_eV": 0.7, "density_g_per_cm3": 2.38, "volume_Å3_per_atom": 9.71, "magnetic_order": "ferromagnetic", "kind_of_order_is_decided_in_this_method": false, "net_moment_μB_per_formula_unit": 1.0, "formation_energy_with_spin_orbit_eV_per_atom": -0.815, "band_gap_with_spin_orbit_eV": 0.79, "covalent_groups_of_non_metals_per_formula_unit": {"H2O": 6, "C8H4O4": 3}, "dimensions_of_bonding": 2, "is_polar": false, "nearest_neighbours_Å": {"H–O": 0.97, "H–C": 1.08, "C–O": 1.26, "C–C": 1.38, "Yb–O": 2.23}, "neighbours": {"Yb": "8 O at 2.23 to 2.43 Å", "H1, H8 and H11": "1 O at 0.97 Å, facing 1 O at 1.86 to 1.94 Å (O–H···O 143 to 169°)", "H2, H3, H5, H6, H9 and H12": "1 C at 1.08 Å", "H4, H7 and H10": "1 O at 0.98 to 0.99 Å, facing 1 O at 1.68 to 1.74 Å (O–H···O 161 to 176°)", "C1, C3, C5, C7, C10 and C12": "1 H at 1.08 Å and 2 C at 1.38 to 1.40 Å (C–C–C 120°)", "C2, C8 and C9": "3 C at 1.39 to 1.49 Å", "C4, C6 and C11": "2 O at 1.26 to 1.27 Å (120 to 124° apart) and 1 C at 1.48 to 1.49 Å", "O1, O2, O4, O7 and O8": "1 C at 1.26 to 1.27 Å and 1 Yb at 2.23 to 2.43 Å", "O3, O5 and O9": "2 H at 0.97 to 0.99 Å (105 to 107° apart) and 1 Yb at 2.32 to 2.42 Å", "O6": "1 C at 1.27 Å"}, "lowest_mixture_of_other_formulas": [{"formula": "H2O", "space_group": "R-3", "share_of_atoms": 0.485, "formation_energy_eV_per_atom": -1.067, "structure_is_from": "the Materials Project"}, {"formula": "C", "share_of_atoms": 0.331}, {"formula": "Yb(CO3)(OH)", "space_group": "P2_12_12_1", "share_of_atoms": 0.154, "formation_energy_eV_per_atom": -2.209, "structure_is_by_analogy": true}, {"formula": "YbO(OH)", "space_group": "P2_1/m", "share_of_atoms": 0.029, "formation_energy_eV_per_atom": -2.657, "structure_is_from": "the Materials Project"}], "energy_above_that_mixture_meV_per_atom": 126}, "measured": ["Measured at an unlisted temperature: a = 7.841 Å, b = 9.555 Å, c = 10.656 Å, α = 68.83°, β = 71.02° and γ = 75.21° (Feng, Acta Crystallographica E, 2010; COD 2224623). The relaxed volume is 5.1% smaller. In the measured cell, the relaxed fractional coordinates put every atom but H within 0.23 Å of its measured place, and every H within 0.40 Å. A measured place of H is often rough, above all where it was found with X-rays, which hardly see H and put it too near the atom that it is bonded to."], "notes_on_the_results": {"notes": ["The lowest orders that were compared lie within 1 meV per magnetic atom of each other, so in this method the crystal would order only below about 10 K, if at all, unless other pairs of spins couple more strongly.", "Its volume ends 5% smaller than in the measured structure from which it began. The calculation leaves out thermal and zero-point expansion.", "The strongest bonds, judged by their lengths, form layers, and the shortest contact between those is H–O at 1.68 Å. Between atoms other than H it is O–O at 2.66 Å.", "Started from a learned potential's guess instead, DFT ends with 50 of the 68 atoms over 0.15 Å from the places that are given, by up to 0.55 Å for H, in a cell that is strained by up to 6%. That is 35 meV higher for all 68 atoms together, though on another k-mesh.", "The magnetic order is undecided, since the lowest states are too close to rank with confidence.", "The band gap is direct, at the zone-boundary point k = (0.5, 0.5, 0.5). Both edges of the gap belong to the minority spin. The conduction bands are as low at Γ, to within 0.01 eV. Here k is in the reciprocal axes of the conventional cell."]}, "run_times": {"relaxation_and_ground_state": ["The learned potential PET-MAD, first guess at the structure, which DFT may not use (68 atoms): 46 s on 4 vCPUs (AMD EPYC).", "r²SCAN+rVV10 single point, 46 runs: from 14 s (68 atoms, 24 k-points, light settings) to 2.0 min (68 atoms, 96 k-points, spin-polarised) on 16 vCPUs (AMD EPYC), summing to 30 min.", "r²SCAN+rVV10 relaxation, 9 runs (68 atoms, spin-polarised): from 43 s (18 k-points, 2 steps) to 7.6 min (36 k-points, 17 steps) on 16 vCPUs (AMD EPYC), summing to 22 min.", "r²SCAN+rVV10 single point with band energies, 4 runs (68 atoms, spin-polarised): from 40 s (24 k-points, bands at 14 k-points) to 2.4 min (64 k-points, bands at 144 k-points) on 16 vCPUs (AMD EPYC), summing to 6.5 min.", "r²SCAN+rVV10+SOC single point with band energies (68 atoms, 24 k-points, bands at 14 k-points): 2.1 min on 16 vCPUs (AMD EPYC).", "Together these used 16 vCPU-hours."]}}